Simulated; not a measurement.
{"formula": "LaAuZnP2", "space_group": "P3m1", "property": "dielectric response", "method": {"name": "r²SCAN perturbation theory, at 0 K", "program": "dft", "known_error": "In our tests against measurements, in r²SCAN, electronic permittivities were typically 5% off (81 crystals)."}, "notes": ["The remaining notes are on the crystal's structure and ground state.", "The ground state's two gaps alone don't show whether spin–orbit coupling has inverted the bands."], "caution": "Some of these results are doubtful; see the notes after them.", "values": {"static_permittivity": null, "electronic_permittivity": null, "ionic_permittivity": null, "refractive_index": null, "principal_refractive_indices": null, "birefringence": null, "reflectance_below_the_gap": null, "electronic_polarisability_Å3_per_formula_unit": null, "static_permittivity_tensor": null, "electronic_permittivity_tensor": null, "born_charges_e": null, "infrared_active_frequencies_cm-1": null, "permittivity_that_each_adds": null, "other_optical_frequencies_cm-1": null, "highest_polar_longitudinal_frequency_cm-1": null}, "structure": {"cell": {"a": 4.189, "c": 6.857}, "sites": [["La", "1a", 0, 0, 0], ["Au", "1b", "1/3", "2/3", 0.3318], ["Zn", "1c", "2/3", "1/3", 0.6159], ["P", "1b", "1/3", "2/3", 0.7302], ["P", "1c", "2/3", "1/3", 0.2534]], "relaxed_in": "r²SCAN", "starting_structure": "a calculated one, made by putting other elements into a structure from the Materials Project or the Crystallography Open Database and relaxing it with the learned potential PET-OMat"}, "ground_state": {"method": "r²SCAN", "program": "dft", "energy_above_hull_meV_per_atom": 36, "magnetic_order": "none"}, "notes_on_the_results": {"notes": ["The k-mesh may be coarse for the vibrations. It wasn't refined further, since a small error in their forces would change the static permittivity by under 4%.", "The numbers that follow are only as calculated, and are too unsure to count as results. In r²SCAN the gap is only 0.09 eV, under our limit of 0.1 eV, below which the response to a field may not be converged.", "Electronic permittivity ε∞, with the ions held: 26.96 in the plane of a and b and 18.29 along c, with a mean of 24.07. Well below the gap and above the vibrations, the mean gives a refractive index of 4.906, and the birefringence is 0.915, with the lower index for a field along c. The least direct gap is only 0.13 eV in r²SCAN, whose gaps are usually too narrow, so the electronic permittivity and the figures that grow with it may be too large. In our tests r²SCAN's ε∞ was 7% above measurement in GaAs, but 29% in Cu₂O, whose band edge has d states.", "Born charges in e, as means over directions: La +4.29, Au +0.82 (principal values +0.34, +1.06 and +1.06), Zn +2.40, P1 −3.82, P2 −3.69. For a shift and a field along c they are +4.70, +0.34, +2.60, −3.90 and −3.74.", "Static permittivity, with the ions free and the cell held: 38.6 in the plane of a and b and 35.7 along c, with a mean of 37.6. Of the 13.6 that the ions add to the mean permittivity, 6.28 comes from the vibration at 209 cm⁻¹ (kinetic energy 80% P and 14% Zn), 5.56 from that at 184 cm⁻¹ (74% P and 18% La) and 1.11 from that at 255 cm⁻¹ (92% P). The lowest vibration that adds 0.1 or more is at 54 cm⁻¹ (43% Zn, 39% Au and 14% P), and adds 0.23. The polar vibrations' mean frequency, weighted by what each adds and taken over inverse squares, is 172 cm⁻¹.", "Optical vibrations at Γ, without the longitudinal shift, in cm⁻¹: 54* (×2), 73*, 96* (×2), 164*, 184*, 209* (×2), 255* (×2), 281*. Those marked * are infrared-active. The lowest optical vibration's kinetic energy is 43% Zn, 39% Au and 14% P, and the highest one's 98% P. With the field that a long polar wave brings, the highest frequency in any direction is 282 cm⁻¹.", "Spin–orbit coupling may invert the bands, and these values, which leave it out, could then be far off.", "The remaining notes are on the crystal's structure and ground state.", "In r²SCAN, a gap as narrow as this crystal's is often half the real one, or less."]}, "run_times": {"this_property": ["r²SCAN DFPT Γ-point phonons, permittivity and Born charges with their ground state (5 atoms, 450 k-points, 3,267-point k-mesh for the density and further k-points of its own for the field's response): 3.8 min on 16 vCPUs (AMD EPYC)."]}}